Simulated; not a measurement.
{"formula": "RbSmMo2O8", "space_group": "Pbcn", "property": "point defect", "of": {"defect": "O vacancy", "site": ["O", "8d", 0.1017, 0.3174, 0.9783]}, "method": {"name": "r²SCAN supercell at one k-point, searched from several starting structures in PBEsol, corrected for its size, and set against HSE06's band edges", "program": "VASP 6.6.1, with our DFT code for the band edges and the permittivity, and pydefect 0.10.1 for the correction", "known_error": "Seven anion vacancies' levels were 0.6 eV from measured ones on average; formation energies were 0.5 eV off for Schottky and Frenkel pairs, nearly all in halides, and a like calculation of neutral oxygen vacancies was 0.8 eV off."}, "notes": ["The remaining notes are on the crystal's structure and ground state.", "Sm is calculated as trivalent, with its 4f electrons held in the core, so their moment and levels are left out. Its PAW file is pslibrary's, regenerated with an added f projector that was set by agreement with VASP.", "Sm's empty 4f level may really lie below the conduction band, and narrow the gap.", "The gap in r²SCAN is usually too narrow, unless a real 4f level lies inside it."], "caution": "Some of these results are doubtful; see the notes after them.", "structure": {"cell": {"a": 5.142, "b": 19.161, "c": 8.147}, "sites": [["Rb", "4c", 0, 0.2282, 0.25], ["Sm", "4c", 0, 0.9945, 0.25], ["Mo", "8d", 0.0208, 0.4011, 0.5134], ["O", "8d", 0.1017, 0.3174, 0.9783], ["O", "8d", 0.2253, 0.4037, 0.3393], ["O", "8d", 0.2473, 0.4641, 0.0019], ["O", "8d", 0.2369, 0.41, 0.6834]], "relaxed_in": "r²SCAN", "starting_structure": "a measured one from the Crystallography Open Database"}, "values": {"stable_charges": null, "transition_levels": null, "formation_energy_with_fermi_level_at_valence_band_top_eV": null, "formation_energy_with_fermi_level_in_mid_gap_eV": null}, "ground_state": {"method": "r²SCAN", "program": "our DFT code", "energy_above_hull_meV_per_atom": 0, "magnetic_order_without_4f_moments": "none"}, "notes_on_the_results": {"notes": ["Charges from +2 to −2 were calculated, in a supercell of 96 atoms whose images lie 9.6 Å apart. There, at one mean-value k-point, away from Γ, VASP relaxed eleven defect structures with PBEsol, and then, with r²SCAN, the best at each charge that the defect held. A relaxation stops, often at its first step in the second functional, once it is predicted to gain under 4 meV more in the first or 8 meV in the second, and that gain is counted. One that runs out of steps may have up to 50 meV left. The size correction (after Kumagai and Oba) uses a static permittivity taken as 6.3 to 10.8 by axis. In our DFT code's perturbation theory with r²SCAN a polar vibration is too near zero in frequency to fix the permittivity, and that vibration is taken as real and very soft. Of three sites it is on the one that is lowest at a charge of +2, by 0.22 and 0.57 eV in PBEsol. Its other charges were started only there, and on another site its levels may differ. Of the four sites that O has, only three were calculated.", "The band edges are HSE06's, by our DFT code, 5.1 eV apart. Aligned by the mean electrostatic potential, HSE06's valence-band top lies 0.71 eV below r²SCAN's, and its conduction-band bottom 0.36 eV above r²SCAN's, whose gap is 4.03 eV with the supercell's settings. The 4f electrons of Sm are held in the core, so any band edge, level or trapping that they would bring is left out. Unless it is said below, a deep level stays put while those edges move, so its depth changes by that edge's shift.", "The defect's levels aren't settled, since at a charge of −1 a run didn't finish or didn't settle.", "The study goes on without counting those runs of the defect, so none of the numbers below is settled. That leaves no calculated state at a charge of −1, though one there may be stable. It may lie far lower, so any formation energy below may be far too high, and any charge beyond those that were calculated is a guess. As the Fermi level rises through the gap, the defect's charge goes from +2 to +1, then 0. (+2/+1) lies 2.72 eV above the valence-band top and 2.38 eV below the conduction-band bottom. (+1/0) lies 3.72 eV above the valence-band top and 1.39 eV below the conduction-band bottom.", "At a charge of +2, its nearest Mo (at first 1.72 Å away) moves about 0.7 Å outwards. At a charge of +1, with one unpaired electron and 78% of the atoms' spin on one Mo, its nearest Mo (at first 1.72 Å away) moves about 0.6 Å outwards. At a charge of 0, its nearest Mo (at first 1.72 Å away) moves about 0.05 Å outwards.", "Formation energy, not settled: 0.84 eV with the Fermi level in mid-gap (−4.27 eV at the valence-band top and 2.18 eV at the conduction-band bottom), under the conditions of growth that favour the defect most, with a chemical potential, counted from the element at 0 K, of −2.97 eV for O, in equilibrium with solid Rb₂MoO₄ from the Materials Project, solid MoO₂ from the Materials Project and solid Sm₄Mo₄O₁₁ from the Materials Project. Under the conditions that favour it least, it costs 1.87 eV more. Where the energy is below zero, the defect would form until it had moved the Fermi level.", "At a charge of +1 the defect can capture a hole from the valence-band top, which frees 2.72 eV. Its luminescence isn't settled, since its levels aren't, so these numbers are only for information. The atoms then move, by 5.7 amu^½ Å in mass-weighted distance, and give 1.16 eV to phonons, so the emission peaks at 1.57 eV. Of that relaxation, 0.26 eV is the correction for the cell's size, mostly for the ions' polarisation beyond it. The motion and its forces are only those within the cell. By the forces that set off that motion, the phonons' mean energy is 59 meV, and so the Huang–Rhys factor is 19. That makes the band 0.62 eV wide at half its height in the cold, and 0.68 eV at 300 K. The two states' parabolas cross 0.53 eV up, which is the classical barrier to capture without light. Any error in HSE06's gap passes into these energies.", "The remaining notes are on the crystal's structure and ground state.", "Learned potentials relaxed some other structures of this formula and put them higher, and DFT didn't calculate them, so one may still be lower."]}, "run_times": {"this_property": ["Our DFT code, r²SCAN single point (48 atoms, 12 k-points): 25 s on 4 vCPUs (Intel Xeon).", "Our DFT code, HSE06 single point with band energies (48 atoms, 8 k-points, bands at 1 k-point): 2.6 min on 32 vCPUs (Intel Xeon).", "Our DFT code, r²SCAN single point with band energies (48 atoms, 24 k-points, bands at 4 k-points): 14 s on 16 vCPUs (AMD EPYC).", "Our DFT code, r²SCAN DFPT Γ-point phonons, permittivity and Born charges with their ground state (48 atoms, 12 k-points): 37 min on 16 vCPUs (Intel Xeon).", "pydefect, finite-size charge corrections, 15 runs: 2 to 4 s each on 4 vCPUs, summing to 40 s.", "Its runs, timed or not, include those on the perfect crystal, and any on an element, but not those behind its hull of competing phases."]}}